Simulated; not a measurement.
{"formula": "BaB2Te2S6", "space_group": "P-1", "property": "band gap under pressure", "method": {"name": "r²SCAN+rVV10, from cells of slightly less and more volume with the shape and atoms relaxed, at 0 K", "program": "dft", "known_error": "In our tests of r²SCAN on nine mostly stiff crystals without moments, the gap's dE/d ln V was on average 1.0 eV from the measured one and its dE/dP 7 meV per GPa, though a soft crystal's error per GPa can be many times that."}, "notes": ["The slopes leave out spin–orbit coupling, which can change them.", "The remaining notes are on the crystal's structure and ground state.", "Without spin–orbit coupling, a narrow gap in r²SCAN+rVV10 of a compound of Sb, Te, Hg or Tl can be too wide as well as too narrow."], "caution": "The crystal's structure or ground state is in some doubt; see the notes after the results.", "values": {"gap_slope_with_pressure_meV_per_GPa": -263, "gap_slope_with_log_volume_eV": 4.72, "least_direct_gap_slope_with_log_volume_eV": 3.93, "hydrostatic_bulk_modulus_GPa": 17.9}, "structure": {"cell": {"a": 4.653, "b": 5.493, "c": 12.737, "alpha": 91.26, "beta": 100.47, "gamma": 66.55}, "sites": [["Ba", "1a", 0, 0, 0], ["B", "2i", 0.5313, 0.1859, 0.2121], ["Te", "2i", 0.1554, 0.1237, 0.5795], ["S", "2i", 0.2462, 0.1724, 0.7802], ["S", "2i", 0.3642, 0.3649, 0.0873], ["S", "2i", 0.5118, 0.325, 0.3448]], "relaxed_in": "r²SCAN+rVV10", "starting_structure": "a calculated one from the Alexandria database"}, "ground_state": {"method": "r²SCAN+rVV10", "program": "dft", "energy_above_hull_meV_per_atom": 119, "band_gap_eV": 0.81, "band_gap_with_spin_orbit_eV": 0.83, "magnetic_order": "none"}, "notes_on_the_results": {"notes": ["With 2% less and more volume (steps of 0.02 in ln V), and the shape and atoms relaxed, the pressure changes by +0.38 and −0.34 GPa, which is a bulk modulus of 17.9 GPa. Each 1% of volume changes a by 0.66%, b by 0.19% and c by 0.25%, and the angles too.", "The r²SCAN+rVV10 gap changes by −95 meV when squeezed and by +94 meV when stretched, so dE/d ln V is 4.72 eV and dE/dP is −263.2 meV per GPa.", "The least direct gap changes by −81 meV when squeezed and by +76 meV when stretched, so its dE/d ln V is 3.93 eV and its dE/dP is −219.2 meV per GPa.", "The remaining notes are on the crystal's structure and ground state.", "The crystal's relaxation moved far from the starting structure."]}, "run_times": {"this_property": ["r²SCAN+rVV10 relaxation in a fixed cell, 11 runs (11 atoms, 160 k-points): from 9 s (3 steps) to 56 s (7 steps) on 16 vCPUs, summing to 3.9 min.", "r²SCAN+rVV10 single point with band energies, 3 runs (11 atoms): from 4 s (84 k-points, bands at 60 k-points) to 13 s (84 k-points, bands at 58 k-points) on 16 vCPUs, summing to 30 s.", "Together these used 70 vCPU-minutes."]}}